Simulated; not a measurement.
{"formula": "CaY2Te4", "space_group": "Imma", "property": "lattice thermal conductivity", "of": {"temperature_K": 300}, "method": {"name": "the phonons' Boltzmann equation with three-phonon, four-phonon and isotope scattering, and wave-like tunnelling between branches, on forces from r²SCAN+rVV10", "program": "The DFT code, phono3py 4.13 and FourPhonon 1.3, with our own scripts for the force constants", "known_error": "In our test of r²SCAN near 300 K on 44 crystals that are bonded in three dimensions, it lay typically 13% above single crystals' measured values and 50% above polycrystals', and one in ten was off by a factor of 2."}, "notes": ["The crystal is taken as perfectly ordered, and any mixing of its elements on one kind of site, as in a solid solution, would usually lower the conductivity, and greatly if their masses differ widely.", "The conductivity is a mean over directions, for the perfect lattice as it is at 0 K, whether or not that survives to this temperature.", "The force constants were fitted to the forces in 100 randomly displaced supercells, with Born charges found by perturbation theory with r²SCAN.", "The strongest bonds set the cubic forces' share, which says little of a loosely held atom.", "The carriers' medians are weighted by the heat that each mode carries, and that of the free path needn't be the product of the other two. These medians follow whichever modes still carry the heat, so more scattering can raise them.", "Branches are counted from the lowest at each wavevector.", "The phonons' mesh has 490 wavevectors, and a listed mode's share of the heat is that of all its equivalent wavevectors together. The modes nearest Γ also stand for the longer waves that the mesh misses, so their shares, and those of the lowest frequencies, depend on the mesh.", "Tunnelling between branches is in the conductivity, and is left out of the shares of the heat and of the medians.", "An element's sites are numbered in the order in which the structure lists them.", "Wavevectors q are in the reciprocal axes of the conventional cell.", "The values leave out spin–orbit coupling.", "The remaining notes are on the crystal's structure and ground state.", "Without spin–orbit coupling, a narrow gap in r²SCAN+rVV10 of a compound of Sb, Te, Hg or Tl can be too wide as well as too narrow.", "With spin–orbit coupling a gap in r²SCAN+rVV10 is usually too narrow, so it needn't be nearer the real one than the gap without."], "values": {"conductivity_W_per_m_K": 3.5, "conductivity_by_axis_W_per_m_K": {"a": 4.2, "b": 2.9, "c": 3.6}, "isotopically_pure_conductivity_W_per_m_K": 3.6, "conductivity_in_100_nm_grains_W_per_m_K": 2.2, "conductivity_by_axis_within_one_100_nm_grain_W_per_m_K": {"a": 2.6, "b": 1.8, "c": 2.3}, "frequency_below_which_heat_is_carried_in_100_nm_grains_cm-1": {"50%": 54, "90%": 120}, "percent_of_heat_by_the_lowest_three_branches_in_100_nm_grains": 45, "lattice_thermal_diffusivity_mm2_per_s": 3.0, "isochoric_heat_capacity_MJ_per_m3_K": 1.18, "heat_carriers": {"median_free_path_nm": 37, "median_speed_km_per_s": 1.7, "median_lifetime_ps": 22, "percent_of_heat_capacity_that_carries_half_the_heat": 1.7}, "frequency_below_which_heat_is_carried_cm-1": {"50%": 37, "90%": 104}, "percent_of_heat_by_frequency_cm-1": {"0 to 20": 24, "20 to 40": 30, "40 to 60": 17, "60 to 80": 12, "80 to 100": 6, "100 to 120": 5, "120 to 140": 2, "over 140": 4}, "percent_of_heat_by_branch": {"1": 30, "2": 18, "3": 16, "4": 2, "5": 4, "6": 2, "7 to 42": 28}, "modes_that_carry_the_most_heat": [{"branch": 1, "at": "q = (1/7, 1/7, 1/5)", "equivalent_wavevectors": 8, "frequency_cm-1": 18, "speed_km_per_s": 1.8, "lifetime_ps": 170, "percent_of_heat": 3.3}, {"branch": 2, "at": "q = (1/7, 1/7, 0)", "equivalent_wavevectors": 4, "frequency_cm-1": 14, "speed_km_per_s": 1.8, "lifetime_ps": 290, "percent_of_heat": 3.2}, {"branch": 2, "at": "q = (0, 0, 1/5)", "equivalent_wavevectors": 2, "frequency_cm-1": 11, "speed_km_per_s": 1.9, "lifetime_ps": 450, "percent_of_heat": 3.2}, {"branch": 1, "at": "q = (0, 1/7, 0)", "equivalent_wavevectors": 2, "frequency_cm-1": 10, "speed_km_per_s": 1.9, "lifetime_ps": 470, "percent_of_heat": 3.1}, {"branch": 1, "at": "q = (1/7, 0, 0)", "equivalent_wavevectors": 2, "frequency_cm-1": 11, "speed_km_per_s": 1.9, "lifetime_ps": 400, "percent_of_heat": 2.9}, {"branch": 1, "at": "q = (0, 0, 1/5)", "equivalent_wavevectors": 2, "frequency_cm-1": 10, "speed_km_per_s": 1.9, "lifetime_ps": 390, "percent_of_heat": 2.6}, {"branch": 1, "at": "q = (1/7, 1/7, 0)", "equivalent_wavevectors": 4, "frequency_cm-1": 14, "speed_km_per_s": 1.8, "lifetime_ps": 220, "percent_of_heat": 2.3}, {"branch": 3, "at": "q = (1/7, 0, 1/5)", "equivalent_wavevectors": 4, "frequency_cm-1": 28, "speed_km_per_s": 3.4, "lifetime_ps": 41, "percent_of_heat": 1.6}], "heat_capacity_weighted_anharmonic_linewidth_percent_of_frequency": 1.1, "cubic_forces_at_classical_thermal_displacements_percent_of_harmonic": 20, "four_phonon_percent_of_heat_carrying_phonons_scattering": 6, "tunnelling_percent_of_conductivity": 4}, "structure": {"cell": {"a": 8.799, "b": 8.852, "c": 12.258}, "sites": [["Ca", "4a", 0, 0, 0], ["Y", "4b", 0, 0, 0.5], ["Y", "4c", 0.25, 0.25, 0.25], ["Te", "8h", 0, 0.0053, 0.2528], ["Te", "8i", 0.2445, 0.25, 0.5039]], "relaxed_in": "r²SCAN+rVV10", "starting_structure": "a calculated one from the Alexandria database"}, "ground_state": {"method": "r²SCAN+rVV10", "program": "dft", "energy_above_hull_meV_per_atom": 14, "magnetic_order": "none"}, "notes_on_the_results": {"notes": ["The conductivity would be 7% higher without four-phonon scattering, and 1% lower in the relaxation-time approximation.", "Our own correction for the longest sound waves, which phono3py's mesh samples poorly, gives 11% of the conductivity.", "The grains' walls are taken to scatter every phonon. The conductivity in grains includes 0.15 W/(m K) of tunnelling, which was calculated again with the walls' scattering added to the modes' widths. The values by axis within one grain include tunnelling.", "Tunnelling isn't calculated again for the mean values without four-phonon scattering and with one isotope of each element, but is held at 0.15 W/(m K).", "By the fitted force constants, the lowest optical mode at Γ is 50 cm⁻¹, with 71% of its kinetic energy on Te (52% on Te1 and 19% on Te2) and 27% on Y (22% on Y2); and the lowest mode of the waves that double the cell, at the zone-boundary point q = (0, 0, 1), is 30 cm⁻¹, with 64% of its kinetic energy on Te (50% on Te2 and 15% on Te1), 24% on Y (24% on Y1) and 11% on Ca. Under 40 cm⁻¹ the fit can be off by tens of cm⁻¹, and can hide a weak instability. A mode can be low because its atoms are heavy, so these shares needn't show which atom is held most loosely.", "A separate calculation of its harmonic spectrum, by frozen waves, found no imaginary mode at its own wavevectors."]}, "run_times": {"this_property": ["Drawing of randomly displaced supercells: 1 s on 4 vCPUs (AMD EPYC).", "r²SCAN+rVV10 single point, 104 runs: from 6 s (42 atoms, 4 k-points) to 49 s (70 atoms, 2×2×2 k-mesh) on 16 vCPUs, summing to 35 min.", "r²SCAN DFPT permittivity and Born charges with their ground state (14 atoms, 48 k-points, 5×5×5 k-mesh for the density and further k-points of its own for the field's response): 68 s on 16 vCPUs (AMD EPYC).", "phono3py and FourPhonon, phonon Boltzmann transport with three-phonon scattering and randomly sampled four-phonon processes, after a fit of force constants to given forces (14 atoms, 490 three-phonon q-points): 3.6 min on 16 vCPUs (Intel Xeon).", "Together these used 11 vCPU-hours."]}}